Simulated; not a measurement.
{"formula": "Ba2Ca2Cu3HgO8", "space_group": "P4/mmm", "property": "magnetic ground state among collinear orders", "method": {"name": "r²SCAN", "program": "dft", "known_error": "On insulators without a U in our tests, it told rightly whether a magnet has a net moment or is an antiferromagnet in 124 of 135, missed measured ordered moments by 0.4 μB on average, and gave an order to 9 of 22 that really have none. Its competing phases and elements may have used one too. Put on one zero, their energies agreed within 0.13 meV per atom in nine of ten, but about one magnetic run in fifty ended in another state."}, "notes": ["The moments are spins alone, and a site's is that within a sphere whose radius is about 0.4 of its atom's shortest bond.", "A label such as Cu1 counts that element's sites, in the structure's order.", "The values with spin–orbit coupling rest on a further run, with no atom moved and the spins started along c. All the others leave it out.", "r²SCAN binds monovalent Cu in oxides too weakly against divalent Cu and the metal, by about 0.1 eV for each Cu atom in our test against measurement. So it makes Cu₂O unstable against CuO and Cu, though the real one is stable."], "caution": "Some of these results are doubtful; see the notes after them.", "values": {"magnetic_order": "antiferromagnetic", "kind_of_order_is_decided_in_this_method": true, "net_moment_μB_per_formula_unit": 0.0, "site_moments_μB": {"Cu1": [0.47, -0.47], "Cu2": [0.47, -0.47]}, "with_spin_orbit": {"sizes_of_spin_moments_μB": {"Cu": 0.47}}, "without_it_on_the_same_k_points": {"sizes_of_spin_moments_μB": {"Cu": 0.47}}, "list_of_orders": [{"order": "the ground state's order (spins opposed in all of the Cu1–Cu2 pairs at 3.08 Å, all of the Cu1–Cu1 pairs at 3.85 Å, all of the Cu2–Cu2 pairs at 3.85 Å and none at 9.87 Å)", "energy_meV_per_magnetic_atom": -40}, {"order": "spins opposed in none of the Cu1–Cu2 pairs at 3.08 Å, all of the Cu1–Cu1 pairs at 3.85 Å, all of the Cu2–Cu2 pairs at 3.85 Å and none at 9.87 Å", "energy_meV_per_magnetic_atom": -36}, {"order": "spins opposed in all of the Cu1–Cu2 pairs at 3.08 Å, all of the Cu1–Cu1 pairs at 3.85 Å, all of the Cu2–Cu2 pairs at 3.85 Å and all at 9.87 Å", "energy_meV_per_magnetic_atom": -35}, {"order": "parallel spins (0.1 μB on Cu)", "energy_meV_per_magnetic_atom": 0}]}, "structure": {"cell": {"a": 3.855, "c": 15.995}, "sites": [["Ba", "2g", 0, 0, 0.3158], ["Ca", "2g", 0, 0, 0.0988], ["Cu", "1c", 0.5, 0.5, 0], ["Cu", "2h", 0.5, 0.5, 0.1925], ["Hg", "1d", 0.5, 0.5, 0.5], ["O", "2f", 0, 0.5, 0], ["O", "2h", 0.5, 0.5, 0.3765], ["O", "4i", 0, 0.5, 0.1959]], "relaxed_in": "r²SCAN", "starting_structure": "a calculated one from the Materials Project"}, "ground_state": {"method": "r²SCAN", "program": "dft", "energy_above_hull_meV_per_atom": 2}, "notes_on_the_results": {"notes": ["By their coarse meshes of k-points, the list's energies can be several meV off.", "Spins are opposed in all of the Cu1–Cu2 pairs at 3.08 Å and in all of the Cu1–Cu1 pairs at 3.85 Å. The pairs that O bridges at over 140° are Cu–O–Cu at 3.85 Å (177 to 180°), all opposed.", "This is the lowest state found from 16 collinear starts. The list's distances and energies, per Cu, are from rougher runs with fewer k-points, on the structure relaxed from parallel spins. With the two compared states relaxed and with the full k-points, this state lies 41 meV per Cu below the state without moments. The list leaves out further states, from −31 up.", "Without a U, the gap in r²SCAN of a compound with moments on an open d shell can be several times too narrow."]}}